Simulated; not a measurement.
{"formula": "In3AsSe6", "space_group": "P-1", "property": "point defect", "of": {"defect": "interstitial In"}, "method": {"name": "r²SCAN+rVV10 supercell at one k-point, searched from several starting structures in PBEsol, corrected for its size, and set against HSE06's band edges", "program": "VASP 6.6.1, with our DFT code for the band edges and the permittivity, and pydefect 0.10.1 for the correction", "known_error": "This sort of defect wasn't checked systematically, but donors' levels deeper than 0.1 eV were 0.4 eV from measured ones on average, and anion vacancies' 0.6 eV; formation energies were 0.5 eV off for Schottky and Frenkel pairs, nearly all in halides, and a like calculation of neutral oxygen vacancies was 0.8 eV off."}, "notes": ["Charges from +3 to +1 were calculated, in a supercell of 60 atoms whose images lie 12.1 Å apart. There, at one mean-value k-point, away from Γ, VASP relaxed eight defect structures with PBEsol, and then, with r²SCAN+rVV10, the best at each charge that the defect held. A relaxation stops, often at its first step in the second functional, once it is predicted to gain under 4 meV more in the first or 8 meV in the second, and that gain is counted. One that runs out of steps may have up to 50 meV left. The size correction (after Kumagai and Oba) uses a static permittivity of 13.2 to 18.9 by axis.", "Each charge's spin was chosen at a k-point that splits degenerate levels, and in PBEsol unless another came close there, so a higher one may be the true one. Only its likeliest places were calculated, so a lower one may have been missed. Only the nearest neighbours are listed, so longer bonds may be left out."], "caution": "Some of these results are doubtful; see the notes after them.", "values": {"host_band_gap_eV": 1.41, "stable_charges": [3, 1], "further_charges_may_be_stable": true, "transition_levels": [{"charges": "+3/+1", "above_valence_band_eV": 0.64, "below_conduction_band_eV": 0.77}], "formation_energy_with_fermi_level_at_valence_band_top_eV": {"+3": -0.51, "+2": 0.63, "+1": 0.78}, "formation_energy_with_fermi_level_in_mid_gap_eV": 1.49, "growth_for_these_energies": {"favours_the_defect": "most", "chemical_potentials_from_elements_at_0_K_eV": {"In": -1.34}, "in_equilibrium_with": ["the phases into which the crystal would decompose, in its place", "elemental As", "solid As₂Se₃ from the Materials Project", "solid In₂Se₃ (structure by analogy)"]}, "opposite_growth": {"chemical_potentials_from_elements_at_0_K_eV": {"In": -1.69}, "in_equilibrium_with": ["the phases into which the crystal would decompose, in its place", "elemental Se", "solid In₂Se₃ (structure by analogy)"], "adds_to_formation_energy_eV": 0.34}, "capture_of_a_carrier": {"charge_before": 2, "captures": "hole", "zero_phonon_line_eV": 1.14, "relaxation_energy_eV": 0.36, "mean_phonon_energy_meV": 18, "huang_rhys_factor": 20.2, "classical_barrier_to_nonradiative_capture_eV": 0.41, "emission_peak_if_radiative_eV": 0.78, "emission_width_at_300_K_eV": 0.33}}, "structure": {"cell": {"a": 4.043, "b": 11.41, "c": 12.851, "alpha": 108.5, "beta": 92.4, "gamma": 102.27}, "sites": [["In", "2i", 0.0411, 0.1721, 0.1185], ["In", "2i", 0.2369, 0.6769, 0.2775], ["In", "2i", 0.347, 0.6409, 0.6429], ["As", "2i", 0.1261, 0.0899, 0.7663], ["Se", "2i", 0.0459, 0.192, 0.3383], ["Se", "2i", 0.2651, 0.5461, 0.4054], ["Se", "2i", 0.2572, 0.9506, 0.0939], ["Se", "2i", 0.2898, 0.3358, 0.8579], ["Se", "2i", 0.2704, 0.9144, 0.3806], ["Se", "2i", 0.3694, 0.6657, 0.8599]], "relaxed_in": "r²SCAN+rVV10", "starting_structure": "a calculated one from the Alexandria database"}, "ground_state": {"method": "r²SCAN+rVV10", "program": "our DFT code", "energy_above_hull_meV_per_atom": 35, "magnetic_order": "none"}, "notes_on_the_results": {"notes": ["Aligned by the mean electrostatic potential, HSE06's valence-band top lies 0.20 eV below r²SCAN+rVV10's, and its conduction-band bottom 0.18 eV above r²SCAN+rVV10's, whose gap is 1.04 eV with the supercell's settings. Unless it is said below, a deep level stays put while those edges move, so its depth changes by that edge's shift.", "The level (+3/+1) takes more than one electron at once (negative U), and there the charge +2 lies 0.50 eV higher.", "At a charge of +3, it has 4 Se at 2.55 to 2.65 Å. At a charge of +1, it has 6 Se at 2.94 to 3.21 Å.", "These energies put the crystal 35 meV per atom above its competing phases of other formulas, so it is taken as level with them, which narrows the chemical potentials' range or fixes them. From its element at 0 K, whatever else that would form, it costs 1.34 eV less.", "At a charge of +2 the defect can capture a hole from the valence-band top, which frees 1.14 eV. The atoms then move, by 4.5 amu^½ Å in mass-weighted distance, and give 0.36 eV to phonons, so the emission peaks at 0.78 eV. Of that relaxation, 0.13 eV is the correction for the cell's size, mostly for the ions' polarisation beyond it. The motion and its forces are only those within the cell. By the forces that set off that motion, the phonons' mean energy is 18 meV, and so the Huang–Rhys factor is 20. That makes the band 0.19 eV wide at half its height in the cold, and 0.33 eV at 300 K. The two states' parabolas cross 0.41 eV up, which is the classical barrier to capture without light. Any error in HSE06's gap passes into these energies. This capture is at the level (+3/+2), 1.14 eV above the valence-band top and 0.27 eV below the conduction-band bottom. That isn't among the levels above, since the state at a charge of +2 misses being stable by 0.50 eV where it comes nearest. In that state, with one unpaired electron and 34% of the atoms' spin on one In and one Se, it has 4 Se at 2.63 to 2.77 Å and 1 As at 3.15 Å. Stiff modes rule the phonons' mean energy, so the Huang–Rhys factor is a lower bound. In our tests in GaN, this method's emission peaks were 0.15 to 0.9 eV too low.", "No run was made at a negative charge, since the search stops where PBEsol shows no level of the defect's own for more electrons, so such a state isn't ruled out.", "No charge more negative than +1 was calculated. The defect may rearrange again to take more carriers, so which of those are stable isn't known.", "These numbers aren't settled, and are only for information. With the Fermi level at the valence-band top, the formation energy came out at 2.18 eV at a charge of 0. Counted from the valence-band top, the runs put the level (+1/0) at 1.40 eV.", "With the Fermi level less than 0.17 eV above the valence-band top its energy is below zero, so it would form until it had pushed the Fermi level back.", "The remaining notes are on the crystal's structure and ground state.", "The crystal's relaxation moved far from the starting structure.", "The crystal's strongest bonds, judged by their lengths, formed layers before its relaxation, and now form a three-dimensional network.", "At its size, the gap in r²SCAN+rVV10 is typically 20 to 40% too narrow, by our tests, and can be under half the real one."]}, "run_times": {"this_property": ["Our DFT code, r²SCAN single point, 2 runs (20 atoms): 23 s (20 k-points) and 40 s (90 k-points) on 4 vCPUs.", "Our DFT code, r²SCAN single point with band energies, 3 runs (20 atoms, 20 k-points): from 16 s (bands at 30 k-points) to 25 s (bands at 75 k-points) on 16 vCPUs, summing to 66 s.", "Our DFT code, r²SCAN single point with band energies, 2 runs (20 atoms): 33 s (48 k-points, bands at 4 k-points) and 1.9 min (20 k-points, bands at 61 k-points) on 4 vCPUs.", "Our DFT code, HSE06 single point with band energies (20 atoms, 24 k-points, bands at 6 k-points): 3.7 min on 32 vCPUs (AMD EPYC).", "Our DFT code, r²SCAN DFPT Γ-point phonons, permittivity and Born charges with their ground state (20 atoms, 32 k-points, further k-points of its own for the field's response): 5.3 min on 16 vCPUs (Intel Xeon).", "pydefect, finite-size charge corrections, 13 runs: 2 to 3 s each on 4 vCPUs, summing to 32 s.", "Its runs, timed or not, include those on the perfect crystal, and any on an element, but not those behind its hull of competing phases."]}}